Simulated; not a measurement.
{"title": "Ga (adatom) + Al (top layer) → Ga (top layer) + Al (adatom), on AlN(11-20), with its path", "sort": "an adatom's exchange into the top layer", "process": "epitaxy on AlN from the vapour, or its doping, pretreatment or contamination", "equation": "Ga (adatom) + Al (top layer) → Ga (top layer) + Al (adatom)", "surface": "AlN(11-20): the unreconstructed a-plane. It is clean. Before the step it holds one adatom, in the lowest place that was found outside the top layer. The displaced atom ends wherever the lowest path that was found leaves it, which needn't be its own lowest place.", "series": [{"series": "an adatom's exchange into the top layer, as the face changes (dopant: Ga; its sublattice: cation sites; crystal: AlN; cover: none)", "what_changes": "the face", "here": "(11-20)"}, {"series": "an adatom's exchange into the top layer, as the dopant changes (its sublattice: cation sites; crystal: AlN; face: (11-20); cover: none)", "what_changes": "the dopant", "here": "Ga"}, {"series": "an adatom's exchange into the top layer, as the crystal changes (dopant: Ga; its sublattice: cation sites; face: (11-20); cover: none)", "what_changes": "the crystal", "here": "AlN"}], "method": {"slab": "The slab has 5 atomic layers, and was built at the bulk's r²SCAN+rVV10 lattice constants. Its lowest layer is held, as is the underside's ending of H. The top's reconstruction and cover were chosen, and weren't tested against others. For this record DFT relaxed all but the 32 held atoms of the slab's 97 (Al₄₀GaN₄₀H₁₆), in a periodic cell of 10.75 by 9.95 Å at 90° (1.07 nm²) that is 22.5 Å high.", "dft": "Plane-wave PAW DFT in our DFT code, with a cutoff of 510 eV (around which the plane waves fade out), a 2×2 mesh of k-points shifted from Γ by 0.5 and 0.5 of a step, Gaussian smearing of 0.02 eV and a dipole correction. Structures were converged on r²SCAN+rVV10's own forces, to 0.03 eV/Å unless a doubt says otherwise, by our optimiser, in which a learned potential only chooses the next point. Each energy is then a single point with a search for lower electronic states, magnetic ones included. The values in HSE06-D3(BJ), rev-vdW-DF2 and RPBE are such single points on r²SCAN+rVV10's structures, and not those methods' own minima or saddles. RPBE has no dispersion term, so can put a state that dispersion binds, as it does a large adsorbed molecule, far too high.", "search": "Paths were searched with the potential PET-MAD (PET-MAD-S 1.6, learned from r²SCAN without spin), with D3(BJ) added. It relaxed 32 chains of images to 8 given ends, and found 31 paths, repeats included. DFT's path ran on past the finished exchange, to an end that was little or no lower, and that tail is left out. 3 of the lowest paths were then tried in DFT. The record gives one that runs downhill from the gas if there is one, and otherwise the lowest, preferring those without side reactions. Each saddle has a negative curvature in DFT, and was followed down on both sides. A lower path, or another reaction altogether, may exist.", "zero_point_terms": "They are harmonic, from the vibrations of 7 atoms at and around the reacting bonds, with all the others held. Each is for r²SCAN+rVV10's own states, and needn't suit a method whose value is between others.", "warnings": "The optimiser's points go through the program's interface for dynamics, which can warn of a trajectory's energy whenever the search jumps to an unrelated structure. A real change of electronic state at a given structure shows against its single point, and is then listed as a doubt."}, "known_errors": ["This sort of step hasn't been checked against measurements. Where 17 of our saddles' energies from the gas were set against experiments, mostly for small molecules on silicon and metals, r²SCAN+rVV10 was off by 0.38 eV on average (70% of their mean size), and too low in 16. On the same structures the error was 0.30 eV (55%) in rev-vdW-DF2, 0.28 eV (51%) in RPBE.", "In 94 random steps of this kind, a second search with two to four times the tries found a path more than 0.1 eV lower, or one with no barrier, in 6, where barriers averaged 1.0 eV. Six slower ones hadn't ended, and neither search can find a mechanism that wasn't among its routes.", "On our structures, mostly of non-metals, VASP's single points repeated 133 of r²SCAN+rVV10's barriers to 0.008 eV on average (1% of their mean size), and 159 reaction energies to 0.012 eV (1%). A finer k-mesh moved such values by under 0.01 eV on average (under 1%), and by 0.17 eV at most.", "Energies are electronic ones, extrapolated to no smearing, with no zero-point, thermal or entropy terms and no spin–orbit coupling. They hold for this slab and coverage, and the slab's size wasn't varied for this case."], "reacting_bonds": {"site_and_mechanism": "the Ga adatom takes a top Al atom's place, and pushes it out onto the surface"}, "outcome": "Three saddles were found on the path.", "values": [{"quantity": "barrier", "definition": "The energy of saddle 3 less that of the surface before the step. It's the path's largest rise from a minimum to a later saddle.", "eV": {"r²SCAN+rVV10": 2.8, "HSE06-D3(BJ)": 2.88, "rev-vdW-DF2": 2.7, "RPBE": 2.63}, "agreement": "The slab's 3 methods with dispersion span 0.18 eV, or 6% of r²SCAN+rVV10's value.", "zero_point_term_to_add_eV": {"r²SCAN+rVV10": -0.03}}, {"quantity": "reverse barrier", "definition": "The energy of saddle 3 less that of the path's end. It's the largest such rise on the way back from the path's end.", "eV": {"r²SCAN+rVV10": 1.02, "HSE06-D3(BJ)": 1.1, "rev-vdW-DF2": 0.89, "RPBE": 0.79}, "agreement": "The slab's 3 methods with dispersion span 0.21 eV, or 21% of r²SCAN+rVV10's value.", "zero_point_term_to_add_eV": {"r²SCAN+rVV10": -0.02}}, {"quantity": "reaction energy", "definition": "The energy of the path's end less that of the surface before the step. It's negative where the step releases energy. The product is the minimum in which this path ends, and may not be the lowest.", "eV": {"r²SCAN+rVV10": 1.79, "HSE06-D3(BJ)": 1.78, "rev-vdW-DF2": 1.81, "RPBE": 1.84}, "agreement": "The slab's 3 methods with dispersion agree on the sign, and span 0.03 eV, or 2% of r²SCAN+rVV10's value. RPBE, without dispersion, has the same sign as r²SCAN+rVV10.", "zero_point_term_to_add_eV": {"r²SCAN+rVV10": -0.01}}], "rate_constants": {"about": "log₁₀ of rates in s⁻¹ over one saddle at one site, by harmonic transition-state theory. Each takes its method's energies, and r²SCAN+rVV10's quantum vibrations of the atoms that the zero-point terms cover, with those under 50 cm⁻¹ raised to that. The spread is that of the methods with dispersion. It isn't the whole error, since tunnelling, other paths, anharmonic motion and the other atoms' entropy are left out. None is given where a barrier is too low for the theory, or from a molecule that the method binds by under 3kT. They haven't been checked against measurements, and aren't rates of growth or etching.", "tables": [{"of": "From the surface before the step over saddle 3.", "rates": [{"celsius": 1100, "log10_per_second": {"r²SCAN+rVV10": 2.5, "HSE06-D3(BJ)": 2.2, "rev-vdW-DF2": 2.9, "RPBE": 3.1}, "spread_in_decades": 0.7}, {"celsius": 1350, "log10_per_second": {"r²SCAN+rVV10": 4.1, "HSE06-D3(BJ)": 3.8, "rev-vdW-DF2": 4.4, "RPBE": 4.6}, "spread_in_decades": 0.6}, {"celsius": 1600, "log10_per_second": {"r²SCAN+rVV10": 5.2, "HSE06-D3(BJ)": 5.0, "rev-vdW-DF2": 5.5, "RPBE": 5.7}, "spread_in_decades": 0.5}]}, {"of": "Backwards from the path's end over saddle 3.", "rates": [{"celsius": 1100, "log10_per_second": {"r²SCAN+rVV10": 9.1, "HSE06-D3(BJ)": 8.8, "rev-vdW-DF2": 9.6, "RPBE": 9.9}, "spread_in_decades": 0.8}, {"celsius": 1350, "log10_per_second": {"r²SCAN+rVV10": 9.7, "HSE06-D3(BJ)": 9.4, "rev-vdW-DF2": 10.1, "RPBE": 10.4}, "spread_in_decades": 0.7}, {"celsius": 1600, "log10_per_second": {"r²SCAN+rVV10": 10.1, "HSE06-D3(BJ)": 9.9, "rev-vdW-DF2": 10.4, "RPBE": 10.7}, "spread_in_decades": 0.5}]}]}, "notes": ["HSE06-D3(BJ)'s values are less sure, since the program warned of saddle 2 (dispersion reference change)."], "states": {"about": "All of these are r²SCAN+rVV10's, unless a key names another method. An atom's number is its place in the cell, and a bonded neighbour is any atom within about 1.3 times the sum of the covalent radii, which at a saddle can be a mere contact. Energies count from the surface before the step, with any arriving gas far away. An imaginary wavenumber is from DFT's curvature along a direction that the optimiser's model gave, so its size is a lower limit. Atoms' moments are Hirshfeld's. A slab's gap and edges are those of the whole thin slab at its k-points, surface states and underside included, so they aren't the material's own. Those points omit Γ, so they can overstate even the slab's gap, and serve only to compare states. The dipole is the whole cell's, and is positive where its positive end is on top.", "in_order": [{"state": "the surface before the step", "is": "a minimum", "energy_eV": 0.0, "bonded_neighbours_Å": {"Al2": "N4 1.81, N15 1.83, N32 1.92, Ga97 2.80", "Ga97": "N12 2.13, Al2 2.80, Al14 2.82, Al30 2.97"}, "bader_charges_e": {"Al2": 2.33, "Ga97": 0.07}, "moments_muB": {"cell": 1.0, "Ga97": 0.37, "Al2": 0.19, "Al14": 0.16}, "gap_eV": {"r²SCAN+rVV10": 1.45, "HSE06-D3(BJ)": 1.77}, "band_edges_from_the_vacuum_eV": {"r²SCAN+rVV10": {"highest_filled": -4.53, "lowest_empty": -3.08}, "HSE06-D3(BJ)": {"highest_filled": -4.67, "lowest_empty": -2.9}}, "dipole_e_Å": 0.79}, {"state": "the path's start", "is": "a minimum", "energy_eV": 0.0}, {"state": "saddle 1", "is": "a saddle", "energy_eV": 0.75, "imaginary_wavenumber_per_cm": 49, "bonded_neighbours_Å": {"Al2": "N4 1.79, N15 1.84, N32 1.86, Ga97 2.85", "Ga97": "N15 2.14, Al13 2.62, Al2 2.85"}, "bader_charges_e": {"Al2": 2.37, "Ga97": 0.16}, "moments_muB": {"cell": 1.0, "Ga97": 0.4, "Al13": 0.22, "Al2": 0.14}, "gap_eV": {"r²SCAN+rVV10": 1.23, "HSE06-D3(BJ)": 1.67}, "dipole_e_Å": 0.67, "other_bonds_since_the_reactants": "Al13–Ga97 and N15–Ga97 formed, and N12–Ga97, Al14–Ga97 and Al30–Ga97 parted"}, {"state": "intermediate 1", "is": "a minimum", "energy_eV": 0.07, "other_bonds_since_the_reactants": "Al1–Ga97, Al13–Ga97 and N15–Ga97 formed, and Al2–Ga97, N12–Ga97, Al14–Ga97 and Al30–Ga97 parted"}, {"state": "saddle 2", "is": "a saddle", "energy_eV": 0.36, "imaginary_wavenumber_per_cm": 68, "bonded_neighbours_Å": {"Al2": "N4 1.77, N32 1.84, N15 1.85", "Ga97": "N15 2.15, Al1 2.75"}, "bader_charges_e": {"Al2": 2.44, "Ga97": 0.06}, "moments_muB": {"cell": 1.0, "Ga97": 0.53, "Al1": 0.22}, "gap_eV": {"r²SCAN+rVV10": 0.97, "HSE06-D3(BJ)": 1.47}, "dipole_e_Å": 0.66, "other_bonds_since_the_reactants": "Al1–Ga97 and N15–Ga97 formed, and Al2–Ga97, N12–Ga97, Al14–Ga97 and Al30–Ga97 parted"}, {"state": "intermediate 2", "is": "a minimum", "energy_eV": 0.0, "other_bonds_since_the_reactants": "Al1–Ga97, Al5–Ga97, N15–Ga97 and Al17–Ga97 formed, and N12–Ga97, Al14–Ga97 and Al30–Ga97 parted"}, {"state": "saddle 3", "is": "a saddle", "energy_eV": 2.8, "imaginary_wavenumber_per_cm": 38, "bonded_neighbours_Å": {"Al2": "N4 1.85, N32 2.08, N16 2.49, Ga97 2.43, Al6 2.97", "Ga97": "N15 1.84, Al2 2.43, Al13 2.74"}, "bader_charges_e": {"Al2": 1.87, "Ga97": 0.45}, "moments_muB": {"cell": 1.0, "Al2": 0.32, "Al6": 0.26}, "gap_eV": {"r²SCAN+rVV10": 1.4, "HSE06-D3(BJ)": 1.72}, "dipole_e_Å": 0.76, "other_bonds_since_the_reactants": "Al2–Al6, Al2–N16 and N15–Ga97 formed, and Al2–N15, N12–Ga97, Al14–Ga97 and Al30–Ga97 parted"}, {"state": "the path's end", "is": "a minimum", "energy_eV": 1.79, "bonded_neighbours_Å": {"Al2": "N4 1.88, Ga97 2.56, Al6 2.76, Al22 3.02", "Ga97": "N15 1.86, N32 1.95, N4 2.05, Al2 2.56"}, "bader_charges_e": {"Al2": 0.71, "Ga97": 1.13}, "moments_muB": {"cell": 1.0, "Ga97": 0.32, "Al2": 0.19, "Al6": 0.11}, "gap_eV": {"r²SCAN+rVV10": 1.2, "HSE06-D3(BJ)": 1.63}, "dipole_e_Å": 0.8, "other_bonds_since_the_reactants": "Al2–Al6, N4–Ga97, N15–Ga97 and N32–Ga97 formed, and Al2–N15, Al2–N32, N12–Ga97 and Al14–Ga97 parted"}]}, "structures": {"about": "Positions in Å of the reacting groups and the atoms that hold them, with the vacuum along +z. The slab is periodic in its plane, so two bonded atoms may be printed a cell apart. The minima and saddles are r²SCAN+rVV10's.", "the path's start": "Al1 11.50 0.10 13.32; Al2 6.19 0.09 13.49; N4 6.28 1.89 13.49; Al6 10.01 2.58 13.32; N12 6.30 -3.09 13.51; Al13 4.62 -2.36 13.31; Al14 9.96 -2.41 13.44; N15 4.50 -0.60 13.49; N16 9.87 -0.61 13.46; Al22 7.18 2.48 12.00; Al30 7.20 -2.47 11.92; N32 7.16 -0.59 11.98; Ga97 7.54 -1.96 14.83", "saddle 1": "Al1 11.48 0.11 13.32; Al2 6.18 0.11 13.38; N4 6.27 1.89 13.48; Al6 10.01 2.59 13.33; N12 6.26 -3.10 13.47; Al13 4.56 -2.49 13.40; Al14 10.00 -2.38 13.32; N15 4.51 -0.63 13.49; N16 9.85 -0.61 13.48; Al22 7.18 2.50 11.99; Al30 7.17 -2.47 12.00; N32 7.17 -0.58 11.97; Ga97 4.76 -1.03 15.57", "saddle 2": "Al1 11.62 0.07 13.52; Al2 6.11 0.10 13.34; N4 6.24 1.87 13.49; Al6 10.02 2.58 13.33; N12 6.28 -3.08 13.49; Al13 4.64 -2.43 13.30; Al14 10.04 -2.36 13.34; N15 4.43 -0.63 13.54; N16 9.90 -0.60 13.50; Al22 7.18 2.49 12.00; Al30 7.20 -2.48 12.00; N32 7.16 -0.58 11.99; Ga97 3.04 -0.34 15.15", "saddle 3": "Al1 11.46 0.11 13.33; Al2 7.62 0.63 13.74; N4 6.34 1.94 13.47; Al6 9.89 2.54 13.47; N12 6.21 -3.08 13.48; Al13 4.52 -2.49 13.32; Al14 9.97 -2.38 13.30; N15 4.14 -0.77 13.69; N16 9.77 -0.59 13.43; Al22 7.16 2.55 11.91; Al30 7.17 -2.40 12.04; N32 7.27 -0.51 12.04; Ga97 5.63 -0.39 14.70", "the path's end": "Al1 11.50 0.12 13.33; Al2 7.70 1.60 14.77; N4 6.32 1.95 13.54; Al6 9.95 2.58 13.49; N12 6.26 -3.08 13.47; Al13 4.61 -2.39 13.33; Al14 10.02 -2.39 13.32; N15 4.43 -0.62 13.52; N16 9.87 -0.62 13.47; Al22 7.20 2.51 11.93; Al30 7.19 -2.48 11.98; N32 7.18 -0.60 11.94; Ga97 6.21 -0.09 13.56"}, "run_times": ["relaxations with the learned potential PET-MAD and D3(BJ), 5 runs (97 atoms): 89 to 129 s each on 8 vCPUs (AMD EPYC).", "r²SCAN+rVV10 relaxation in our DFT code, with the learned potential PET-MAD choosing the steps, 3 runs (97 atoms): 164 to 257 s each on 16 vCPUs (AMD EPYC, Intel Xeon).", "r²SCAN+rVV10 single point in our DFT code, with a search for lower electronic states, 10 runs (97 atoms): 101 to 256 s each on 16 vCPUs (AMD EPYC, Intel Xeon).", "search for the step's paths with the learned potential PET-MAD and D3(BJ) (97 atoms): 3,259 s on 16 vCPUs (AMD EPYC).", "r²SCAN+rVV10 search for saddles and their ends in our DFT code, with the learned potential PET-MAD choosing the steps (97 atoms): 5,691 s on 16 vCPUs (AMD EPYC).", "rev-vdW-DF2 single point in our DFT code, with a search for lower electronic states (97 atoms): 81 s on 16 vCPUs (AMD EPYC).", "RPBE single point in our DFT code, with a search for lower electronic states (97 atoms): 53 s on 16 vCPUs (AMD EPYC).", "HSE06-D3(BJ) single point in our DFT code, with a search for lower electronic states (97 atoms): 460 s on 16 vCPUs (Intel Xeon).", "rev-vdW-DF2 single points on 4 structures in our DFT code, with a search for lower electronic states (97 atoms): 577 s on 16 vCPUs (Intel Xeon).", "RPBE single points on 4 structures in our DFT code, with a search for lower electronic states (97 atoms): 652 s on 16 vCPUs (Intel Xeon).", "HSE06-D3(BJ) single points on 4 structures in our DFT code, with a search for lower electronic states (97 atoms): 1,734 s on 16 vCPUs (Intel Xeon).", "r²SCAN+rVV10 force constants by finite differences in our DFT code, 5 runs (97 atoms): 579 to 1,661 s each on 16 vCPUs (AMD EPYC, Intel Xeon)."]}